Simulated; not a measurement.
{"formula": "KTlMnBr4", "space_group": "P2_1/m", "property": "electric field gradients and quadrupole couplings", "method": {"name": "r²SCAN+U+rVV10 (U = 1.7 eV on Mn)", "program": "dft", "known_error": "In our tests on 74 crystals, none a known magnet or with a U, 83 quadrupole couplings lay typically 10% from the measured ones, but small ones can be far off, and in four salts with nearly degenerate d orbitals Fe's Mössbauer splittings were mostly 1.6 to 3 times too large."}, "notes": ["The gradients are for atoms at rest. Vzz is the tensor's principal value of largest size. A coupling is the size of eQVzz/h, for the isotope's tabulated quadrupole moment Q (Stone, IAEA, INDC(NDS)-0833, 2021). A site's number counts its element's sites in the structure's order.", "Spin–orbit coupling is left out, which can move the gradients at and beside Tl. In our tests it moved some heavy elements' by next to nothing, and Bi's in Bi₂Se₃ by over half.", "We haven't compared a gradient at Tl with measurement, so the known error doesn't cover it.", "The gradients are those of the magnetic state, whose order, uneven filling of the orbitals or slight distortion can give a site a gradient or an asymmetry that the structure's symmetry forbids. Where it makes a site's atoms differ, the largest is given. An NQR line leaves out the hyperfine field of that order, which would split it.", "The remaining notes are on the crystal's structure and ground state.", "In our tests on five chlorides and bromides, the gap in r²SCAN with a U was up to 1.5 eV too narrow.", "With spin–orbit coupling a gap in r²SCAN+U+rVV10 is usually too narrow, so it needn't be nearer the real one than the gap without.", "r²SCAN+U+rVV10 can choose the wrong magnetic order, or give one to a crystal that really has none."], "caution": "Some of these results are doubtful; see the notes after them.", "values": {"sites": {"K": {"Vzz_1e21_V_per_m2": 0.81, "asymmetry": 0.96, "isotope": "39K", "quadrupole_coupling_size_MHz": 1.18, "highest_NQR_line_MHz": 0.672}, "Tl": {"Vzz_1e21_V_per_m2": -4.03, "asymmetry": 0.82}, "Mn": {"Vzz_1e21_V_per_m2": 1.39, "asymmetry": 0.46, "isotope": "55Mn", "quadrupole_coupling_size_MHz": 11.1, "highest_NQR_line_MHz": 3.21}, "Br1": {"Vzz_1e21_V_per_m2": 16.5, "asymmetry": 0.2, "Vzz_axis": "towards a neighbouring Mn", "isotope": "79Br", "quadrupole_coupling_size_MHz": 124, "highest_NQR_line_MHz": 62.2}, "Br2": {"Vzz_1e21_V_per_m2": 16.4, "asymmetry": 0.04, "Vzz_axis": "towards a neighbouring Mn", "isotope": "79Br", "quadrupole_coupling_size_MHz": 123, "highest_NQR_line_MHz": 61.4}, "Br3": {"Vzz_1e21_V_per_m2": 8.63, "asymmetry": 0.08, "Vzz_axis": "towards a neighbouring Mn", "isotope": "79Br", "quadrupole_coupling_size_MHz": 64.4, "highest_NQR_line_MHz": 32.2}}}, "structure": {"cell": {"a": 7.445, "b": 7.35, "c": 8.921, "beta": 108.1}, "sites": [["K", "2e", 0.2271, 0.25, 0.0583], ["Tl", "2e", 0.2566, 0.25, 0.5637], ["Mn", "2e", 0.7746, 0.25, 0.2], ["Br", "2e", 0.584, 0.25, 0.3848], ["Br", "2e", 0.5854, 0.25, 0.9142], ["Br", "4f", -0.0069, 0.0078, 0.7434]], "relaxed_in": "r²SCAN+U+rVV10 (U = 1.7 eV on Mn)", "starting_structure": "a calculated one from the Alexandria database"}, "ground_state": {"method": "r²SCAN+U+rVV10", "program": "dft", "energy_above_hull_meV_per_atom": 45, "magnetic_order": "antiferromagnetic"}, "notes_on_the_results": {"notes": ["By Löwdin's projections, Br1's p orbital along the axis of Vzz holds 1.76 electrons, and the two across it 1.90 each on average; Br2's p orbital along the axis of Vzz holds 1.76 electrons, and the two across it 1.93 each on average; Br3's p orbital along the axis of Vzz holds 1.82 electrons, and the two across it 1.87 each on average. These counts move charge from anions to cations, so they compare only between sites with like neighbours, and to about 0.03 electron. In our tests an imbalance of under 0.2 electron followed the gradient poorly.", "Where the asymmetry is near 1, Vzz's sign and axis say little."]}, "run_times": {"this_property": ["r²SCAN+U+rVV10 single point with electric field gradients (28 atoms, 45 k-points, spin-polarised): 73 s on 16 vCPUs (Intel Xeon).", "r²SCAN+U+rVV10 single point (28 atoms, 45 k-points, spin-polarised): 72 s on 16 vCPUs (Intel Xeon).", "Together these used 39 vCPU-minutes."]}}